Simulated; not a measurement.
{"formula": "LiNpCl5", "space_group": "C2/c", "property": "electric field gradients and quadrupole couplings", "method": {"name": "r²SCAN+U (U = 1 eV on Np)", "program": "dft", "known_error": "In our tests on 74 crystals, none a known magnet or with a U, 83 quadrupole couplings lay typically 10% from the measured ones, but small ones can be far off, and in four salts with nearly degenerate d orbitals Fe's Mössbauer splittings were mostly 1.6 to 3 times too large."}, "notes": ["The gradients are for atoms at rest. Vzz is the tensor's principal value of largest size. A coupling is the size of eQVzz/h, for the isotope's tabulated quadrupole moment Q (Stone, IAEA, INDC(NDS)-0833, 2021). A site's number counts its element's sites in the structure's order.", "Spin–orbit coupling is left out, which can move the gradients at and beside Np. In our tests it moved some heavy elements' by next to nothing, and Bi's in Bi₂Se₃ by over half.", "The gradients are those of the magnetic state, whose order, uneven filling of the orbitals or slight distortion can give a site a gradient or an asymmetry that the structure's symmetry forbids. Where it makes a site's atoms differ, the largest is given. An NQR line leaves out the hyperfine field of that order, which would split it.", "The remaining notes are on the crystal's structure and ground state.", "The ground state's moments on neptunium are the spins alone, without the orbital moments that spin–orbit coupling brings. The real moments on neptunium, and their order, may be quite different, or they may vanish.", "r²SCAN+U can choose the wrong magnetic order, or give one to a crystal that really has none."], "caution": "The crystal's structure or ground state is in some doubt; see the notes after the results.", "structure": {"cell": {"a": 10.262, "b": 9.534, "c": 10.038, "beta": 118.67}, "sites": [["Li", "4e", 0, 0.1393, 0.25], ["Np", "4c", 0.25, 0.25, 0], ["Cl", "4e", 0, 0.6671, 0.25], ["Cl", "8f", 0.1227, 0.2987, 0.163], ["Cl", "8f", 0.1655, -0.0088, 0.9657]], "relaxed_in": "r²SCAN+U (U = 1 eV on Np)", "starting_structure": "a calculated one from the Alexandria database"}, "values": {"sites": {"Li": {"Vzz_1e21_V_per_m2": -0.013, "asymmetry": 0.78, "isotope": "7Li", "quadrupole_coupling_size_MHz": 0.013, "highest_NQR_line_MHz": 0.007}, "Np": {"Vzz_1e21_V_per_m2": null}, "Cl1": {"Vzz_1e21_V_per_m2": 8.95, "asymmetry": 0.25, "Vzz_axis": "at 17° to its shortest bond (to Np)", "isotope": "35Cl", "quadrupole_coupling_size_MHz": 17.7, "highest_NQR_line_MHz": 8.94}, "Cl2": {"Vzz_1e21_V_per_m2": 6.09, "asymmetry": 0.14, "Vzz_axis": "towards a neighbouring Np", "isotope": "35Cl", "quadrupole_coupling_size_MHz": 12.0, "highest_NQR_line_MHz": 6.03}, "Cl3": {"Vzz_1e21_V_per_m2": 6.09, "asymmetry": 0.4, "Vzz_axis": "towards a neighbouring Np", "isotope": "35Cl", "quadrupole_coupling_size_MHz": 12.0, "highest_NQR_line_MHz": 6.17}}}, "ground_state": {"method": "r²SCAN+U", "program": "dft", "energy_above_hull_meV_per_atom": 20, "magnetic_order": "ferromagnetic", "kind_of_order_is_decided_in_this_method": false}, "notes_on_the_results": {"notes": ["In 10²¹ V/m², Vzz comes out as +26.2 (asymmetry 0.12) at Np. That isn't given as a value, since the f shell may be partly filled, and this calculation can't be relied on for which of its orbitals are filled.", "By Löwdin's projections, Cl1's p orbital along the axis of Vzz holds 1.67 electrons, and the two across it 1.84 each on average; Cl2's p orbital along the axis of Vzz holds 1.72 electrons, and the two across it 1.85 each on average; Cl3's p orbital along the axis of Vzz holds 1.73 electrons, and the two across it 1.86 each on average. These counts move charge from anions to cations, so they compare only between sites with like neighbours, and to about 0.03 electron. In our tests an imbalance of under 0.2 electron followed the gradient poorly.", "The remaining notes are on the crystal's structure and ground state.", "The magnetic order is undecided, since the lowest states are too close to rank with confidence.", "The gap depends on the order: in r²SCAN+U and on the same k-points, another state, with opposed spins and no net moment, has a gap that is 0.10 eV wider.", "The electrons with a U may settle in several states, and this is the lowest that a search found in this cell."]}, "run_times": {"this_property": ["r²SCAN+U single point with electric field gradients (14 atoms, 96 k-points, spin-polarised): 39 s on 16 vCPUs (Intel Xeon).", "r²SCAN+U single point (14 atoms, 96 k-points, spin-polarised): 46 s on 16 vCPUs (Intel Xeon).", "Together these used 23 vCPU-minutes."]}}